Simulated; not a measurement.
{"fragment": "Mo(HBr)(NH2)Br2", "formula": "MoH3NBr3", "face": "β-Mo₂N(001)", "about": "Part of a network of reactions for the thermal atomic layer deposition of Mo2N on itself. The slab was cut from the crystal at rev-vdW-DF2's lattice (a = 4.244, c = 7.987 Å), and is 10.3 Å thick, with its lowest 67% of atoms held and Mo and N outermost. In rev-vdW-DF2 it had the lowest surface energy of 12 endings with the film's own formula, of 8 low-index faces that aren't polar, each in its smallest cell. In rev-vdW-DF2's tests of this slab with Cl, CO and an adatom, a finer k-mesh than the energies' moved an energy of adsorption by up to 0.03 eV (1.3%), a wider cell (where the site was the same) by 0.01 eV (0.4%), and more held layers by 0.01 eV (0.6%), where the percentages are of those energies' mean size. In rev-vdW-DF2 3.5% of the bulk crystal's phonon modes are imaginary, down to 125i cm⁻¹, so it may distort, though this slab didn't. By that functional's static energies this ending would take up more N wherever the film is stable, so a lone fragment here binds to a face that would probably be partly covered. Vibrations are taken on a rigid slab, so by the reduced mass the stretch of a bond to one of its N, other than H's, can be a quarter or more too low. The film is taken to be this form of the crystal, though it may grow in another, or be amorphous.", "method": "Plane-wave PAW DFT. rev-vdW-DF2 made the structures and vibrations, from starts that learned potentials proposed, and r²SCAN+rVV10, optB88-vdW and RPBE are single points on those structures. optB88-vdW is close kin to rev-vdW-DF2, so their agreement shows little, and RPBE has no dispersion, so it binds large fragments too weakly. A star marks what is adsorbed. Each fragment is alone in its cell on a clean face, where a film that grows is crowded and rough. Energies are electronic, with no zero-point energy unless they say so. The slab is Mo72N36, with its lowest 72 atoms held, in a cell of 1.08 nm² by 27.5 Å, with a dipole correction. Its k-mesh is 2×2 shifted for structures and 3×3 shifted for energies, which are extrapolated from a Gaussian smearing of 0.2 eV. Each energy had a search for lower electronic states. rev-vdW-DF2's also tested for a magnet, and the other methods have spin only where it found one. Free molecules and solids were relaxed in rev-vdW-DF2 too, in cells and meshes of their own, and each method has one cutoff for them and the slab. Atoms count as bonded within 1.22 times the sum of their covalent radii plus 0.1 Å, and hollows of different stacking aren't told apart. Wavenumbers are with the slab held still, so by the reduced mass the stretch of a bond to one of its atoms is too low, by up to about half where that atom is much the lighter.", "search": "The learned potential PET-MAD relaxed 112 starts, which were made by docking it at random sites. It then tried 96 changes to the lowest. Another learned potential relaxed 144 more starts. DFT relaxed 5 of the proposed structures.", "known_errors": ["Against 9 binding energies of H, O and small molecules on Ru, Rh and Ir, derived from measurements, the mean absolute error was 0.33 eV (29% of the mean size) in rev-vdW-DF2, 0.49 (43%) in r²SCAN+rVV10, 0.33 (29%) in optB88-vdW and 0.29 (25%) in RPBE. In rev-vdW-DF2, all of them were too strong. RPBE's error is mostly that of NH₃ and two alkanes, which it binds too weakly or not at all. In rev-vdW-DF2, 7 differences between them of over 0.2 eV (0.61 on average) were 25% off, and 100% had the right sign. So rev-vdW-DF2 missed our pass mark (0.2 eV and 25%, with differences under 50% off and 85% right in sign). Trends between faces are barely tested. No measured case had a halogen, a precursor or a large ligand, or was on Mo or a compound.", "In all 26 whole reactions that were checked against tabulated enthalpies (of metal halides, carbonyls and RuO₄), all four methods put the way from the gaseous precursor to the film too far uphill, by a mean 1.6 to 1.9 eV a molecule (47% to 57% of the mean size). Their spread doesn't show this error, and how it's shared among the steps is unknown.", "A random 75 early fragments were searched again, about three times as hard and from another seed. In rev-vdW-DF2 that found a state over 0.1 eV lower (3% of a mean formation energy) in 6 of them, by at most 0.8 eV. The larger ones among them had had about 50 to 65 starts on PET-MAD, where later ones have 112."], "first_starts_that_became_something_else_on_PET-MAD": {"Mo(NH2)Br3* + H*": 65, "Mo(NH2)Br2* + Br* + H*": 14, "Mo(HBr)(NH2)Br* + Br*": 8, "Mo(NH2)Br2* + HBr*": 8, "others": 9}, "formation_energy_eV": {"reaction": "Mo(solid) + 3 HBr(g) + NH3(g) → Mo(HBr)(NH2)Br2* + 1.5 H2(g)", "rev-vdW-DF2": -4.41, "r²SCAN+rVV10": -4.82, "optB88-vdW": -4.69, "RPBE": -2.39, "range": "2.43 eV, 60% of their mean size (0.41 eV without RPBE)", "signs": "agree"}, "in_rev-vdW-DF2": {"bonded": "Mo to 4 Mo; Br to 1 Mo (×2); N to 1 Mo", "bonds_to_the_slab_Å": {"Mo1–Mo(s)": [2.42, 2.95, 2.96, 3.21], "Br4–Mo(s)": [2.65], "Br5–Mo(s)": [2.65], "N6–Mo(s)": [2.11]}, "own_bonds_Å": {"Mo1–Br2": 2.66, "Br2–H3": 1.5, "Mo1–Br4": 2.58, "Mo1–Br5": 2.58, "Mo1–N6": 2.2, "N6–H7": 1.03, "N6–H8": 1.03}, "bader_charge_e": -0.77, "bader_charges_e": {"Mo1": 0.83, "Br2": -0.16, "H3": 0.06, "Br4": -0.53, "Br5": -0.52, "N6": -1.16, "H7": 0.35, "H8": 0.35}, "work_function_eV": {"clean": 4.15, "with_it": 3.81}, "d_band_centre_of_the_bonded_atoms_when_clean_eV": -0.3, "largest_move_of_a_slab_atom_Å": 0.29, "wavenumbers_cm-1": "36 43 58 60 91 99 118 133 153 166 180 213 235 252 391 460 513 643 755 775 1484 1907 3324 3412", "structure_Å": "Mo1 0.00 0.00 1.77; Br2 -1.66 -1.65 3.03; H3 -1.43 -1.44 4.50; Br4 1.93 -1.61 2.39; Br5 -1.61 1.93 2.38; N6 1.56 1.54 1.83; H7 2.41 1.21 2.31; H8 1.23 2.40 2.30; Mo(s) 1.77 1.75 -0.26; Mo(s) -1.05 -1.06 -0.13; Mo(s) -1.18 1.82 -0.23; Mo(s) 1.82 -1.19 -0.23"}, "doubts": ["Some of these results are doubtful; see the notes after them."], "notes_on_the_results": {"doubts": ["In DFT 4 of its 5 starts didn't stay whole, and the lowest of those became Mo(HBr)(NH2)Br* + Br*, so this minimum may be a high and short-lived one, whose energy is no guide to how strongly the face binds it."]}, "run_times": ["a search for a fragment's poses with the learned potential PET-MAD (116 atoms): 2,020 s on 16 vCPUs (Intel Xeon).", "relaxations with a learned potential, and not DFT (116 atoms): 24 s on one shared H100.", "rev-vdW-DF2 relaxation of a slab, 6 runs (108 to 116 atoms): 56 to 1,125 s each on 16 vCPUs (AMD EPYC, Intel Xeon).", "rev-vdW-DF2 single point on a slab, with a search for lower electronic states, 3 runs (108 to 116 atoms): 31 to 1,487 s each on 16 vCPUs (AMD EPYC, Intel Xeon).", "r²SCAN+rVV10 single point on a slab, with a search for lower electronic states, 2 runs (108 to 116 atoms): 201 to 227 s each on 16 vCPUs (AMD EPYC).", "optB88-vdW single point on a slab, with a search for lower electronic states, 2 runs (108 to 116 atoms): 95 to 154 s each on 16 vCPUs (Intel Xeon).", "RPBE single point on a slab, with a search for lower electronic states, 2 runs (108 to 116 atoms): 122 to 136 s each on 16 vCPUs (AMD EPYC, Intel Xeon).", "rev-vdW-DF2 force constants of an adsorbate by finite differences in the DFT code, 2 runs (116 atoms): 408 to 956 s each on 16 vCPUs (AMD EPYC, Intel Xeon)."]}